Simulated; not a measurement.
{"formula": "BaRhIrSi2", "space_group": "I-4m2", "property": "orbital make-up of the electronic states", "method": {"name": "r²SCAN, with Löwdin's projections of the states", "program": "our DFT code", "known_error": "In our tests on 61 crystals, our DFT code and VASP agreed within 0.05 eV on a centre and 1 point on a share nine times in ten, but another choice of orbitals often changes a share by 10 to 60% of itself, and typically moves a centre by 0.1 eV, or by 0.3 for an early metal's d and 0.7 for a metal's p."}, "notes": ["Our DFT code projects the states on free atoms' orbitals, made orthogonal by Löwdin's method, and our own script averages over energy, so counts and shares are approximate.", "A shell's centre is the mean energy of the middle 80% of its filled states, over all its element's atoms, and its marks are the means around their 10% and 90% points. Its count includes its share of the bonds, so a formally empty shell has one too.", "Energies are from the Fermi level, and states are counted down to −12 eV, or −17 for Ba 5p and Si 3p. A shell may have gaps between its marks, so its centre is a mean and needn't be a level. Weight in a distant band can pull a mark far out, and the centre too.", "Densities of states are of both spins, and are converged to about 5%, except beside narrow peaks and in dips. Those at the Fermi level are averaged over about 0.1 eV, so beside a steep edge they take in its tail.", "The rest of the states lies in shells that aren't named, such as most elements' outer s, or in no orbital, as between the atoms. Most metals' empty p shells aren't projected on, so their neighbours' counts and shares take in part of that weight.", "The empty d shell of Ba is projected on for the shares, and not for the counts.", "The d shell of Ba is wide enough to take in part of the neighbours' states, so its weight at the Fermi level can be too high.", "These states are calculated without spin–orbit coupling, which would split Ba 5p and Ir 5d."], "values": {"filled_shells": {"Ba 5p": {"electrons_per_atom": 6.0, "centre_eV": -13.71, "lower_mark_eV": -14.1, "upper_mark_eV": -12.8}, "Rh 4d": {"electrons_per_atom": 8.4, "centre_eV": -3.39, "lower_mark_eV": -5.8, "upper_mark_eV": -1.7}, "Ir 5d": {"electrons_per_atom": 8.2, "centre_eV": -3.62, "lower_mark_eV": -6.1, "upper_mark_eV": -1.7}, "Si 3p": {"electrons_per_atom": 3.0, "centre_eV": -3.62, "lower_mark_eV": -6.4, "upper_mark_eV": -1.0}}, "states_at_the_fermi_level_per_eV_per_atom": 0.21, "mean_states_per_eV_per_atom_in_ranges_from_the_fermi_level": {"−1.5 to 0 eV": 0.35, "−0.3 to 0 eV": 0.22, "0 to 0.3 eV": 0.25, "0 to 1.5 eV": 0.54}, "shares_at_the_fermi_level_percent": {"Si 3p": 36, "Ba 5d": 18, "Rh 4d": 15, "Ir 5d": 15, "the rest": 16}, "states_at_the_fermi_level_per_eV_per_atom_of_its_element": {"Ba 5d": 0.19, "Rh 4d": 0.16, "Ir 5d": 0.16, "Si 3p": 0.19}}, "structure": {"cell": {"a": 4.111, "c": 12.182}, "sites": [["Ba", "2a", 0, 0, 0], ["Rh", "2c", 0, 0.5, 0.25], ["Ir", "2d", 0, 0.5, 0.75], ["Si", "4e", 0, 0, 0.3457]], "relaxed_in": "r²SCAN", "starting_structure": "a calculated one from the Alexandria database"}, "ground_state": {"method": "r²SCAN", "program": "our DFT code", "energy_above_hull_meV_per_atom": 32, "magnetic_order": "none"}, "notes_on_the_results": {"notes": ["Within 1.5 eV of the Fermi level the density of states, per eV and atom and averaged over about 0.1 eV, is highest (0.80) at +0.85 eV. Within 1.5 eV of the Fermi level it is lowest (0.21) at −0.05 eV."]}, "run_times": {"this_property": ["Our DFT code, r²SCAN single point with density of states, 2 runs (5 atoms, 9×9×9 k-mesh, 17×17×17 k-mesh for the density of states): 16 to 19 s each on 16 vCPUs (AMD EPYC).", "Of these, the runs added for the analysis of the shells (methods run: r²SCAN) used 4.3 vCPU-minutes.", "Of these, the runs added for the analysis of the Fermi level (methods run: r²SCAN) used 5.1 vCPU-minutes.", "A calculation may also rest on runs that weren't added for it."]}}